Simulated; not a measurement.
{"formula": "Ba2Gd(CO3)2F3", "space_group": "Pbcn", "property": "electronic permittivity and Born charges", "method": {"name": "HSE06 perturbation theory, with the ions held, on the structure from r²SCAN, in its magnetic order", "program": "dft", "known_error": "In our tests of HSE06 on 15 magnetic insulators, beside four in which it gave no value or didn't finish, the electronic permittivity was typically 6% from the measured one, and no crystal's mean error was much over 10%, except in two compounds of Eu, whose values were 20 and 51% too high."}, "notes": ["The indices and the reflectance, at normal incidence, hold well below the gap and above the vibrations, and the polarisability is by Clausius and Mossotti's relation. A single permittivity is a mean over directions, and the single index and the reflectance follow from the mean electronic permittivity. The principal indices are listed lowest first, and the birefringence is their spread.", "Tensors have x along a and y in the plane of a and b, and a Born tensor is that of the atom at its site's listed position, with a row for each direction of the field. An element's sites are numbered in the structure's order.", "The structure's stability wasn't tested in HSE06.", "The remaining notes are on the crystal's structure and ground state.", "The gap in r²SCAN is typically 20 to 30% too narrow, by our tests.", "r²SCAN can choose the wrong magnetic order, or give one to a crystal that really has none."], "caution": "The crystal's structure or ground state is in some doubt; see the notes after the results.", "structure": {"cell": {"a": 9.521, "b": 6.97, "c": 11.871}, "sites": [["Ba", "8d", 0.1201, 0.2393, 0.0712], ["Gd", "4c", 0, 0.7734, 0.25], ["C", "8d", 0.1944, 0.4791, 0.3219], ["O", "8d", 0.0888, 0.4803, 0.8861], ["O", "8d", 0.1897, 0.4585, 0.7191], ["O", "8d", 0.2025, 0.1181, 0.8583], ["F", "4c", 0, 0.1059, 0.25], ["F", "8d", 0.0956, 0.1493, 0.5756]], "relaxed_in": "r²SCAN", "starting_structure": "a measured one from the Crystallography Open Database"}, "values": {"electronic_permittivity": 2.67, "refractive_index": 1.63, "principal_refractive_indices": [1.609, 1.646, 1.648], "birefringence": 0.039, "reflectance_below_the_gap": 0.058, "electronic_polarisability_Å3_per_formula_unit": 16.8, "electronic_permittivity_tensor": [[2.71, 0, 0], [0, 2.59, 0], [0, 0, 2.72]], "born_charges_e": [{"site": "Ba", "mean": 2.73, "tensor": [[2.51, -0.01, -0.12], [-0.05, 2.61, -0.07], [0.08, -0.05, 3.07]]}, {"site": "Gd", "mean": 3.73, "tensor": [[3.97, 0, 0.47], [0, 3.99, 0], [0.26, 0, 3.22]]}, {"site": "C", "mean": 2.24, "tensor": [[2.8, -1.29, -0.06], [-1.37, 1.38, -0.67], [-0.21, -0.65, 2.54]]}, {"site": "O1", "mean": -1.64, "tensor": [[-1.95, -0.31, 0.53], [-0.37, -1.31, 0.08], [0.49, 0.03, -1.67]]}, {"site": "O2", "mean": -1.6, "tensor": [[-1.3, -0.32, -0.04], [-0.33, -1.37, -0.35], [0.02, -0.39, -2.14]]}, {"site": "O3", "mean": -1.61, "tensor": [[-2.19, 0.99, 0.29], [1.04, -1.34, -0.32], [0.24, -0.3, -1.31]]}, {"site": "F1", "mean": -1.3, "tensor": [[-1.03, 0, 0.31], [0, -1.58, 0], [0.3, 0, -1.3]]}, {"site": "F2", "mean": -1.32, "tensor": [[-1.34, 0.1, 0.08], [0.06, -1.18, -0.12], [0.04, -0.11, -1.45]]}]}, "ground_state": {"method": "r²SCAN", "program": "dft", "energy_above_hull_meV_per_atom": 0, "magnetic_order": "ferromagnetic", "kind_of_order_is_decided_in_this_method": false}, "notes_on_the_results": {"notes": ["The remaining notes are on the crystal's structure and ground state.", "The magnetic order is undecided, since the lowest states are too close to rank with confidence."]}, "run_times": {"this_property": ["HSE06 single point (56 atoms, 4 k-points, spin-polarised): 79 s on 16 vCPUs (Intel Xeon).", "HSE06 DFPT permittivity and Born charges with their ground state (56 atoms, 4 k-points, further k-points of its own for the field's response, spin-polarised): 15 min on 32 vCPUs (Intel Xeon).", "Together these used 8.3 vCPU-hours."]}}